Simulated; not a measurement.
{"formula": "SrBrF", "space_group": "P4/nmm", "property": "spin–orbit splittings at the band edges", "method": {"name": "r²SCAN with spin–orbit coupling", "program": "dft", "known_error": "In our tests on 11 semiconductors with no atom heavier than tellurium, r²SCAN's split-off energies were typically 5% under the measured ones (in Carrier and Wei, arXiv:cond-mat/0403409), while its gaps are usually too narrow, and its spin splittings have had only one test against measurement (Sakano et al., arXiv:1205.3005)."}, "notes": ["The bands, and so the gap, were made self-consistent with spin–orbit coupling, with no atom moved.", "The crystal has an inversion, which with time reversal keeps every level twofold, so no band's spins are split.", "The remaining notes are on the crystal's structure and ground state.", "The gap of a halide in r²SCAN is typically 25 to 35% too narrow, by our tests."], "structure": {"origin_choice": 2, "cell": {"a": 4.218, "c": 7.408}, "sites": [["Sr", "2c", 0.25, 0.25, 0.1836], ["Br", "2c", 0.25, 0.25, 0.65], ["F", "2a", 0.75, 0.25, 0]], "relaxed_in": "r²SCAN", "starting_structure": "a calculated one from the Materials Project"}, "values": {"r²SCAN_gap_without_the_coupling_eV": 5.85, "r²SCAN_gap_with_the_coupling_eV": 5.69, "valence_top_at": "Γ", "conduction_bottom_at": "Γ", "valence_split_off_energy_eV": 0.5, "valence_spin_splitting_meV": 0, "valence_spin_splitting_coefficient_α_eV_Å": 0, "conduction_spin_splitting_meV": 0, "conduction_spin_splitting_coefficient_α_eV_Å": 0}, "ground_state": {"method": "r²SCAN", "program": "dft", "energy_above_hull_meV_per_atom": 0, "magnetic_order": "none"}, "notes_on_the_results": {"notes": ["Without the coupling, the valence edge at Γ has three levels within 66 meV. With it, the second pair of levels there lies 56 meV lower than the first, and the third 531 meV lower. That fits one threefold level which the crystal field has split, with a split-off energy of 500 meV, though the levels' orbitals weren't examined.", "Without the coupling, the conduction edge isn't a threefold level that lies clear of the other bands, so it gets no split-off energy."]}, "run_times": {"this_property": ["r²SCAN+SOC single point with band energies (6 atoms, 64 k-points, with a search for the band edges over many further k-points): 5 s on 16 vCPUs (AMD EPYC)."]}}